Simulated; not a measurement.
{"series": "A molecule breaks one of a surface atom's bonds (the etchant: HCl; the surface: α-cristobalite SiO₂(101) with 4.9 single silanols per nm²; the site: 1; the bond: to OH; the atom's end groups: (OH); the atom's bonds to the solid: 3)", "what_changes": "the proton's relay", "about": "These values are gathered from the members' own records, and the series may have further members that aren't given here. A pair of members is compared in the methods that have both. The methods disagree on it if two put it in opposite orders, each by more than any stated margin, and it's otherwise too close to tell if one is within that margin. Signs are counted likewise. A percentage is null where the mean size is within the margin. Agreement between methods doesn't show that they're right.", "quantities": [{"quantity": "the adsorption energy, in eV", "methods_and_checks": ["Plane-wave PAW DFT on slabs in the DFT code, with no zero-point terms. A learned potential proposed the structures, r²SCAN+rVV10 converged them, and any other method is a single point on those. Where 17 saddles from the same search were set against experiments, mostly for small molecules on silicon and metals, r²SCAN+rVV10's energy from the gas was off by 0.38 eV on average (70% of their mean size), and too low in 16. Against seven measured activation energies of eliminations from silanes, halodisilanes and germanes in the gas, r²SCAN+rVV10 with zero-point terms was off by 0.18 eV on average (8%), and missed our mark on the changes between like reactions (0.28 eV off, or about 100% of their mean size). On those molecules ωB97M-V (7%) and CCSD(T) (5%) met our marks. The highest step of one atom's removal didn't predict the measured activation energies of eight whole etches of Si and SiO₂, and missed our mark. Three of those, all by halogens or their atoms, had a stage for which no path to a stable product was found, and the other five were off by 0.8 eV on average (about 80%). RPBE has no dispersion term, so can put a state that dispersion binds, as it does a large adsorbed molecule, far too high. The methods' agreement is therefore also counted without it. A value “on a cluster” is a hybrid's on the slab, corrected to the named method on a cluster that is cut from it, and so isn't independent of that hybrid's."], "members": [{"member": "H₂O", "note": "Its own record lists a doubt. Its path starts with one bond already parted, for which no saddle was located. In its adsorbed complex a proton is shared or has passed to a base.", "r²SCAN+rVV10": -1.4, "CCSD(T) on a cluster": -0.95, "HSE06-D3(BJ)": -1.35, "rev-vdW-DF2": -1.28, "RPBE": -0.45, "ωB97M-V": -1.08}, {"member": "none", "r²SCAN+rVV10": -0.44, "CCSD(T) on a cluster": -0.31, "HSE06-D3(BJ)": -0.45, "rev-vdW-DF2": -0.4, "RPBE": -0.14, "ωB97M-V": -0.33}], "agreement": {"margin": 0.03, "all methods but CCSD(T) on a cluster and RPBE": {"on_each_member's_sign": {"agree": 2, "disagree": 0}, "on_each_pair's_order": {"agree": 1, "disagree": 0}}, "all methods": {"on_each_member's_sign": {"agree": 2, "disagree": 0}, "on_each_pair's_order": {"agree": 1, "disagree": 0}}, "HSE06-D3(BJ) against r²SCAN+rVV10": {"on_each_member's_sign": {"agree": 2, "disagree": 0}, "on_each_pair's_order": {"agree": 1, "disagree": 0}, "mean_difference": 0.02, "mean_absolute_difference_as_percent_of_the_mean_size": 3.3, "mean_absolute_difference_in_changes_between_members_as_percent_of_their_mean_size": 6.2}, "rev-vdW-DF2 against r²SCAN+rVV10": {"on_each_member's_sign": {"agree": 2, "disagree": 0}, "on_each_pair's_order": {"agree": 1, "disagree": 0}, "mean_difference": 0.08, "mean_absolute_difference_as_percent_of_the_mean_size": 8.7, "mean_absolute_difference_in_changes_between_members_as_percent_of_their_mean_size": 8.3}, "ωB97M-V against r²SCAN+rVV10": {"on_each_member's_sign": {"agree": 2, "disagree": 0}, "on_each_pair's_order": {"agree": 1, "disagree": 0}, "mean_difference": 0.215, "mean_absolute_difference_as_percent_of_the_mean_size": 23.4, "mean_absolute_difference_in_changes_between_members_as_percent_of_their_mean_size": 21.9}, "CCSD(T) on a cluster against r²SCAN+rVV10": {"on_each_member's_sign": {"agree": 2, "disagree": 0}, "on_each_pair's_order": {"agree": 1, "disagree": 0}, "mean_difference": 0.29, "mean_absolute_difference_as_percent_of_the_mean_size": 31.5, "mean_absolute_difference_in_changes_between_members_as_percent_of_their_mean_size": 33.3}, "RPBE against r²SCAN+rVV10": {"on_each_member's_sign": {"agree": 2, "disagree": 0}, "on_each_pair's_order": {"agree": 1, "disagree": 0}, "mean_difference": 0.625, "mean_absolute_difference_as_percent_of_the_mean_size": 67.9, "mean_absolute_difference_in_changes_between_members_as_percent_of_their_mean_size": 67.7}}}, {"quantity": "the reaction energy, in eV", "methods_and_checks": ["Plane-wave PAW DFT on slabs in the DFT code, with no zero-point terms. A learned potential proposed the structures, r²SCAN+rVV10 converged them, and any other method is a single point on those. Where 17 saddles from the same search were set against experiments, mostly for small molecules on silicon and metals, r²SCAN+rVV10's energy from the gas was off by 0.38 eV on average (70% of their mean size), and too low in 16. Against seven measured activation energies of eliminations from silanes, halodisilanes and germanes in the gas, r²SCAN+rVV10 with zero-point terms was off by 0.18 eV on average (8%), and missed our mark on the changes between like reactions (0.28 eV off, or about 100% of their mean size). On those molecules ωB97M-V (7%) and CCSD(T) (5%) met our marks. The highest step of one atom's removal didn't predict the measured activation energies of eight whole etches of Si and SiO₂, and missed our mark. Three of those, all by halogens or their atoms, had a stage for which no path to a stable product was found, and the other five were off by 0.8 eV on average (about 80%). RPBE has no dispersion term, so can put a state that dispersion binds, as it does a large adsorbed molecule, far too high. The methods' agreement is therefore also counted without it. A value “on a cluster” is a hybrid's on the slab, corrected to the named method on a cluster that is cut from it, and so isn't independent of that hybrid's. A relay comes back unchanged, so it can't change this energy. Any differences here only show which forms of the surface and the product each case's search found."], "members": [{"member": "H₂O", "note": "Its own record lists a doubt. In its adsorbed complex a proton is shared or has passed to a base.", "r²SCAN+rVV10": 0.2, "CCSD(T) on a cluster": 0.23, "HSE06-D3(BJ)": 0.11, "rev-vdW-DF2": 0.19, "RPBE": 0.13, "ωB97M-V": 0.19}, {"member": "none", "note": "It's to the lowest product found. The path's own is +0.30 eV in r²SCAN+rVV10.", "r²SCAN+rVV10": 0.2, "CCSD(T) on a cluster": 0.23, "HSE06-D3(BJ)": 0.1, "rev-vdW-DF2": 0.19, "RPBE": 0.13, "ωB97M-V": 0.19}], "agreement": {"margin": 0.03, "all methods but CCSD(T) on a cluster and RPBE": {"on_each_member's_sign": {"agree": 2, "disagree": 0}, "on_each_pair's_order": {"agree": 0, "disagree": 0, "too_close_to_tell": 1}}, "all methods": {"on_each_member's_sign": {"agree": 2, "disagree": 0}, "on_each_pair's_order": {"agree": 0, "disagree": 0, "too_close_to_tell": 1}}, "HSE06-D3(BJ) against r²SCAN+rVV10": {"on_each_member's_sign": {"agree": 2, "disagree": 0}, "on_each_pair's_order": {"agree": 0, "disagree": 0, "too_close_to_tell": 1}, "mean_difference": -0.095, "mean_absolute_difference_as_percent_of_the_mean_size": 47.5, "mean_absolute_difference_in_changes_between_members_as_percent_of_their_mean_size": null}, "rev-vdW-DF2 against r²SCAN+rVV10": {"on_each_member's_sign": {"agree": 2, "disagree": 0}, "on_each_pair's_order": {"agree": 0, "disagree": 0, "too_close_to_tell": 1}, "mean_difference": -0.01, "mean_absolute_difference_as_percent_of_the_mean_size": 5.0, "mean_absolute_difference_in_changes_between_members_as_percent_of_their_mean_size": null}, "ωB97M-V against r²SCAN+rVV10": {"on_each_member's_sign": {"agree": 2, "disagree": 0}, "on_each_pair's_order": {"agree": 0, "disagree": 0, "too_close_to_tell": 1}, "mean_difference": -0.01, "mean_absolute_difference_as_percent_of_the_mean_size": 5.0, "mean_absolute_difference_in_changes_between_members_as_percent_of_their_mean_size": null}, "CCSD(T) on a cluster against r²SCAN+rVV10": {"on_each_member's_sign": {"agree": 2, "disagree": 0}, "on_each_pair's_order": {"agree": 0, "disagree": 0, "too_close_to_tell": 1}, "mean_difference": 0.03, "mean_absolute_difference_as_percent_of_the_mean_size": 15.0, "mean_absolute_difference_in_changes_between_members_as_percent_of_their_mean_size": null}, "RPBE against r²SCAN+rVV10": {"on_each_member's_sign": {"agree": 2, "disagree": 0}, "on_each_pair's_order": {"agree": 0, "disagree": 0, "too_close_to_tell": 1}, "mean_difference": -0.07, "mean_absolute_difference_as_percent_of_the_mean_size": 35.0, "mean_absolute_difference_in_changes_between_members_as_percent_of_their_mean_size": null}}}]}